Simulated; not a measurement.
{"material": "amorphous Be₂Y₂O₅ on GaN", "family": "amorphous insulators on GaN and silicon carbide", "design": {"channel": "GaN", "host": "Be", "guest": "Y", "share": 0.5, "nitrogen": 0}, "what": "one periodic stack of amorphous Be₂Y₂O₅ and GaN(0001), with two interfaces", "formula": "Be28Ga120Y28H18N120O79", "method": "Quenched from the melt with the learned potential PET-MAD, and partly relaxed in r²SCAN with the channel's inner planes held. The barriers use this stack's line-up, HSE06 edges for the channel, and dielectric-dependent PBE0 edges for the vibrating glass. The channel is two mirrored halves, whose backs are capped with hydrogen and face each other across a gap.", "check_against_measurements": {"summary": "Barriers for holes were compared with 18 photoemission values from three groups, mostly of simple oxides on GaN. A change of insulator within one group's values was 0.63 eV off, against 1.03 eV for predicting no change, but among the metal oxides alone it was hardly better than predicting no change. Barriers for electrons failed the same check (1.6 eV off, no better than no change), and oxynitrides, the interface's own dipole and the other properties are unchecked.", "properties": {"barrier for holes": {"bar": "missed, with an error in a change of 0.63 eV, where 0.5 was allowed and predicting no change gives 1.03", "least_change_taken_as_resolved": "0.65 eV"}}, "failed": {"barrier for electrons": "an error in a change of 1.63 eV, against a bar of 0.50 and 1.60 for predicting no change"}}, "known_limit": "Against 12 measured cases on GaN and SiC, ten of this method's conduction edges were within about 0.8 eV, as often high as low. MgO's was about 3 eV too low, and that of an oxide of Al and Ti 1.5 eV too high. So a change in the barrier for electrons between insulators was no better than predicting none.", "caveats": ["By our own rule, a cell is partly crystallised if its cations' strongest Bragg peak is over half a perfect crystal's. Glassy ones have 0.15 to 0.4 of it, and some lie between.", "The hybrid's gaps of these glasses can miss those of real films by about 2 eV either way. Silica's is 9.9 eV against a measured 8.9 (Afanas'ev and Stesmans, 2000), and MgO's barriers on GaN are 2.3 eV for holes and 0.1 for electrons, against a measured 1.2 and 2.8 (Supardan and colleagues, 2019)."], "quench_ps": 14.1, "partly_crystallised": false, "strongest_bragg_peak_of_the_cations": 0.167, "barriers_ev": {"electrons": 1.774, "holes": 1.651}, "r2scan_gap_at_one_k_point_ev": 2.38, "largest_force_left_ev_angstrom": 0.068, "structure_from_learned_potential": {"lattice_angstrom": [[9.567, 5.524, 0.0], [-9.567, 5.524, 0.0], [0.0, 0.0, 45.869]], "sites_fractional": [["Ga", 0.0078, 0.504, 0.6121], ["Ga", 0.1704, 0.8332, 0.6137], ["Ga", 0.0005, 0.998, 0.6138], ["Ga", 0.1684, 0.3357, 0.6123], ["Ga", 0.3403, 0.6708, 0.6067], ["Ga", 0.3398, 0.1629, 0.6086], ["Ga", 0.4971, 0.4886, 0.6125], ["Ga", 0.6695, 0.8302, 0.6098], ["Ga", 0.5048, 0.0019, 0.6105], ["Ga", 0.6717, 0.3345, 0.6141], ["Ga", 0.8333, 0.6639, 0.6133], ["Ga", 0.8358, 0.1689, 0.6118], ["N", 0.1702, 0.6697, 0.597], ["N", 0.335, 0.9946, 0.5968], ["N", 0.1687, 0.1658, 0.5992], ["N", 0.3361, 0.4977, 0.5973], ["N", 0.5088, 0.8384, 0.5952], ["N", 0.5059, 0.3309, 0.5967], ["N", 0.6644, 0.6602, 0.5984], ["N", 0.8368, 0.0002, 0.5984], ["N", 0.67, 0.1696, 0.5979], ["N", 0.8375, 0.5, 0.5989], ["N", 0.0012, 0.8326, 0.5991], ["N", 0.0031, 0.3344, 0.5976], ["Ga", 0.166, 0.6673, 0.5548], ["Ga", 0.3331, 0.9981, 0.5547], ["Ga", 0.1661, 0.1663, 0.5557], ["Ga", 0.3338, 0.4986, 0.5548], ["Ga", 0.5018, 0.835, 0.5538], ["Ga", 0.5018, 0.3337, 0.5548], ["Ga", 0.6663, 0.6652, 0.5555], ["Ga", 0.8343, 0.0005, 0.5554], ["Ga", 0.6671, 0.1677, 0.5554], ["Ga", 0.8334, 0.4996, 0.556], ["Ga", 0.0002, 0.8333, 0.5561], ["Ga", 0.0005, 0.3337, 0.5553], ["N", 0.0, 0.5, 0.5411], ["N", 0.1667, 0.8333, 0.5411], ["N", 0.0, 0.0, 0.5411], ["N", 0.1667, 0.3333, 0.5411], ["N", 0.3333, 0.6667, 0.5411], ["N", 0.3333, 0.1667, 0.5411], ["N", 0.5, 0.5, 0.5411], ["N", 0.6667, 0.8333, 0.5411], ["N", 0.5, 0.0, 0.5411], ["N", 0.6667, 0.3333, 0.5411], ["N", 0.8333, 0.6667, 0.5411], ["N", 0.8333, 0.1667, 0.5411], ["Ga", 0.0, 0.5, 0.4984], ["Ga", 0.1667, 0.8333, 0.4984], ["Ga", 0.0, 0.0, 0.4984], ["Ga", 0.1667, 0.3333, 0.4984], ["Ga", 0.3333, 0.6667, 0.4984], ["Ga", 0.3333, 0.1667, 0.4984], ["Ga", 0.5, 0.5, 0.4984], ["Ga", 0.6667, 0.8333, 0.4984], ["Ga", 0.5, 0.0, 0.4984], ["Ga", 0.6667, 0.3333, 0.4984], ["Ga", 0.8333, 0.6667, 0.4984], ["Ga", 0.8333, 0.1667, 0.4984], ["N", 0.1667, 0.6667, 0.4845], ["N", 0.3333, 1.0, 0.4845], ["N", 0.1667, 0.1667, 0.4845], ["N", 0.3333, 0.5, 0.4845], ["N", 0.5, 0.8333, 0.4845], ["N", 0.5, 0.3333, 0.4845], ["N", 0.6667, 0.6667, 0.4845], ["N", 0.8333, 1.0, 0.4845], ["N", 0.6667, 0.1667, 0.4845], ["N", 0.8333, 0.5, 0.4845], ["N", 0.0, 0.8333, 0.4845], ["N", 1.0, 0.3333, 0.4845], ["Ga", 0.1667, 0.6667, 0.4418], ["Ga", 0.3333, 1.0, 0.4418], ["Ga", 0.1667, 0.1667, 0.4418], ["Ga", 0.3333, 0.5, 0.4418], ["Ga", 0.5, 0.8333, 0.4418], ["Ga", 0.5, 0.3333, 0.4418], ["Ga", 0.6667, 0.6667, 0.4418], ["Ga", 0.8333, 1.0, 0.4418], ["Ga", 0.6667, 0.1667, 0.4418], ["Ga", 0.8333, 0.5, 0.4418], ["Ga", 0.0, 0.8333, 0.4418], ["Ga", 1.0, 0.3333, 0.4418], ["N", 0.0, 0.5, 0.4279], ["N", 0.1667, 0.8333, 0.4279], ["N", 0.0, 0.0, 0.4279], ["N", 0.1667, 0.3333, 0.4279], ["N", 0.3333, 0.6667, 0.4279], ["N", 0.3333, 0.1667, 0.4279], ["N", 0.5, 0.5, 0.4279], ["N", 0.6667, 0.8333, 0.4279], ["N", 0.5, 0.0, 0.4279], ["N", 0.6667, 0.3333, 0.4279], ["N", 0.8333, 0.6667, 0.4279], ["N", 0.8333, 0.1667, 0.4279], ["Ga", 0.0, 0.5, 0.3852], ["Ga", 0.1667, 0.8333, 0.3852], ["Ga", 0.0, 0.0, 0.3852], ["Ga", 0.1667, 0.3333, 0.3852], ["Ga", 0.3333, 0.6667, 0.3852], ["Ga", 0.3333, 0.1667, 0.3852], ["Ga", 0.5, 0.5, 0.3852], ["Ga", 0.6667, 0.8333, 0.3852], ["Ga", 0.5, 0.0, 0.3852], ["Ga", 0.6667, 0.3333, 0.3852], ["Ga", 0.8333, 0.6667, 0.3852], ["Ga", 0.8333, 0.1667, 0.3852], ["N", 0.1667, 0.6667, 0.3713], ["N", 0.3333, 1.0, 0.3713], ["N", 0.1667, 0.1667, 0.3713], ["N", 0.3333, 0.5, 0.3713], ["N", 0.5, 0.8333, 0.3713], ["N", 0.5, 0.3333, 0.3713], ["N", 0.6667, 0.6667, 0.3713], ["N", 0.8333, 1.0, 0.3713], ["N", 0.6667, 0.1667, 0.3713], ["N", 0.8333, 0.5, 0.3713], ["N", 0.0, 0.8333, 0.3713], ["N", 1.0, 0.3333, 0.3713], ["H", 0.3333, 1.0, 0.349], ["H", 0.1667, 0.1667, 0.349], ["H", 0.3333, 0.5, 0.349], ["H", 0.5, 0.8333, 0.349], ["H", 0.6667, 0.6667, 0.349], ["H", 0.6667, 0.1667, 0.349], ["H", 0.8333, 0.5, 0.349], ["H", 0.0, 0.8333, 0.349], ["H", 1.0, 0.3333, 0.349], ["Ga", 0.9968, 0.4961, 0.0008], ["Ga", 0.1624, 0.8305, 0.0007], ["Ga", 0.9995, 0.0033, 0.0015], ["Ga", 0.1596, 0.3313, 0.9993], ["Ga", 0.3272, 0.6651, 0.9988], ["Ga", 0.3299, 0.1627, 0.999], ["Ga", 0.5011, 0.4947, 0.0018], ["Ga", 0.6677, 0.8289, 0.9999], ["Ga", 0.4949, 0.001, 0.9972], ["Ga", 0.6588, 0.3264, 0.0022], ["Ga", 0.8311, 0.6673, 0.0025], ["Ga", 0.8278, 0.1645, 0.9985], ["N", 0.1626, 0.6639, 0.0145], ["N", 0.3306, 0.9965, 0.0138], ["N", 0.1681, 0.1699, 0.0139], ["N", 0.3301, 0.4978, 0.0125], ["N", 0.4989, 0.8335, 0.0114], ["N", 0.4939, 0.326, 0.0153], ["N", 0.6629, 0.6649, 0.0158], ["N", 0.8298, 1.0, 0.0136], ["N", 0.662, 0.1608, 0.0141], ["N", 0.8288, 0.4963, 0.0138], ["N", 0.9988, 0.8356, 0.0149], ["N", 0.9936, 0.3279, 0.0143], ["Ga", 0.1665, 0.6665, 0.0567], ["Ga", 0.3338, 1.0, 0.0562], ["Ga", 0.1678, 0.1677, 0.0564], ["Ga", 0.3325, 0.4997, 0.0559], ["Ga", 0.4999, 0.834, 0.0553], ["Ga", 0.4988, 0.3319, 0.0572], ["Ga", 0.6662, 0.6669, 0.0574], ["Ga", 0.8329, 0.0005, 0.0564], ["Ga", 0.6661, 0.165, 0.0564], ["Ga", 0.833, 0.4994, 0.0567], ["Ga", 0.0005, 0.8341, 0.0571], ["Ga", 0.999, 0.332, 0.0565], ["N", 0.0, 0.5, 0.0706], ["N", 0.1667, 0.8333, 0.0706], ["N", 0.0, 0.0, 0.0706], ["N", 0.1667, 0.3333, 0.0706], ["N", 0.3333, 0.6667, 0.0706], ["N", 0.3333, 0.1667, 0.0706], ["N", 0.5, 0.5, 0.0706], ["N", 0.6667, 0.8333, 0.0706], ["N", 0.5, 0.0, 0.0706], ["N", 0.6667, 0.3333, 0.0706], ["N", 0.8333, 0.6667, 0.0706], ["N", 0.8333, 0.1667, 0.0706], ["Ga", 0.0, 0.5, 0.1132], ["Ga", 0.1667, 0.8333, 0.1132], ["Ga", 0.0, 0.0, 0.1132], ["Ga", 0.1667, 0.3333, 0.1132], ["Ga", 0.3333, 0.6667, 0.1132], ["Ga", 0.3333, 0.1667, 0.1132], ["Ga", 0.5, 0.5, 0.1132], ["Ga", 0.6667, 0.8333, 0.1132], ["Ga", 0.5, 0.0, 0.1132], ["Ga", 0.6667, 0.3333, 0.1132], ["Ga", 0.8333, 0.6667, 0.1132], ["Ga", 0.8333, 0.1667, 0.1132], ["N", 0.1667, 0.6667, 0.1272], ["N", 0.3333, 1.0, 0.1272], ["N", 0.1667, 0.1667, 0.1272], ["N", 0.3333, 0.5, 0.1272], ["N", 0.5, 0.8333, 0.1272], ["N", 0.5, 0.3333, 0.1272], ["N", 0.6667, 0.6667, 0.1272], ["N", 0.8333, 1.0, 0.1272], ["N", 0.6667, 0.1667, 0.1272], ["N", 0.8333, 0.5, 0.1272], ["N", 0.0, 0.8333, 0.1272], ["N", 1.0, 0.3333, 0.1272], ["Ga", 0.1667, 0.6667, 0.1699], ["Ga", 0.3333, 1.0, 0.1699], ["Ga", 0.1667, 0.1667, 0.1699], ["Ga", 0.3333, 0.5, 0.1699], ["Ga", 0.5, 0.8333, 0.1699], ["Ga", 0.5, 0.3333, 0.1699], ["Ga", 0.6667, 0.6667, 0.1699], ["Ga", 0.8333, 1.0, 0.1699], ["Ga", 0.6667, 0.1667, 0.1699], ["Ga", 0.8333, 0.5, 0.1699], ["Ga", 0.0, 0.8333, 0.1699], ["Ga", 1.0, 0.3333, 0.1699], ["N", 0.0, 0.5, 0.1838], ["N", 0.1667, 0.8333, 0.1838], ["N", 0.0, 0.0, 0.1838], ["N", 0.1667, 0.3333, 0.1838], ["N", 0.3333, 0.6667, 0.1838], ["N", 0.3333, 0.1667, 0.1838], ["N", 0.5, 0.5, 0.1838], ["N", 0.6667, 0.8333, 0.1838], ["N", 0.5, 0.0, 0.1838], ["N", 0.6667, 0.3333, 0.1838], ["N", 0.8333, 0.6667, 0.1838], ["N", 0.8333, 0.1667, 0.1838], ["Ga", 0.0, 0.5, 0.2265], ["Ga", 0.1667, 0.8333, 0.2265], ["Ga", 0.0, 0.0, 0.2265], ["Ga", 0.1667, 0.3333, 0.2265], ["Ga", 0.3333, 0.6667, 0.2265], ["Ga", 0.3333, 0.1667, 0.2265], ["Ga", 0.5, 0.5, 0.2265], ["Ga", 0.6667, 0.8333, 0.2265], ["Ga", 0.5, 0.0, 0.2265], ["Ga", 0.6667, 0.3333, 0.2265], ["Ga", 0.8333, 0.6667, 0.2265], ["Ga", 0.8333, 0.1667, 0.2265], ["N", 0.1667, 0.6667, 0.2404], ["N", 0.3333, 1.0, 0.2404], ["N", 0.1667, 0.1667, 0.2404], ["N", 0.3333, 0.5, 0.2404], ["N", 0.5, 0.8333, 0.2404], ["N", 0.5, 0.3333, 0.2404], ["N", 0.6667, 0.6667, 0.2404], ["N", 0.8333, 1.0, 0.2404], ["N", 0.6667, 0.1667, 0.2404], ["N", 0.8333, 0.5, 0.2404], ["N", 0.0, 0.8333, 0.2404], ["N", 1.0, 0.3333, 0.2404], ["H", 0.3333, 1.0, 0.2627], ["H", 0.1667, 0.1667, 0.2627], ["H", 0.3333, 0.5, 0.2627], ["H", 0.5, 0.8333, 0.2627], ["H", 0.6667, 0.6667, 0.2627], ["H", 0.6667, 0.1667, 0.2627], ["H", 0.8333, 0.5, 0.2627], ["H", 0.0, 0.8333, 0.2627], ["H", 1.0, 0.3333, 0.2627], ["O", 0.8777, 0.1835, 0.8366], ["O", 0.4578, 0.6453, 0.7027], ["O", 0.5205, 0.0814, 0.7582], ["O", 0.9802, 0.6027, 0.779], ["Be", 0.8088, 0.5435, 0.8561], ["O", 0.6265, 0.9389, 0.7124], ["Y", 0.8776, 0.3523, 0.6796], ["O", 0.6377, 0.297, 0.9618], ["O", 0.1212, 0.3162, 0.9585], ["Y", 0.2026, 0.18, 0.672], ["Be", 0.4061, 0.2118, 0.8807], ["Y", 0.0684, 0.832, 0.7846], ["O", 0.7717, 0.6979, 0.7737], ["O", 0.6619, 0.3309, 0.6551], ["Be", 0.1442, 0.0629, 0.7283], ["Y", 0.4563, 0.8879, 0.7837], ["Be", 0.0359, 0.2944, 0.8242], ["Y", 0.7363, 0.7856, 0.8769], ["Be", 0.621, 0.2293, 0.8955], ["O", 0.035, 0.5148, 0.6519], ["O", 0.0023, 0.4814, 0.961], ["O", 0.1308, 0.7977, 0.8283], ["Be", 0.401, 0.7848, 0.8447], ["O", 0.6999, 0.461, 0.8331], ["O", 0.315, 0.6585, 0.9585], ["Be", 0.4739, 0.8038, 0.7143], ["O", 0.8772, 0.6959, 0.8665], ["Be", 0.5278, 0.673, 0.8269], ["O", 0.526, 0.4856, 0.9628], ["O", 0.3399, 0.4646, 0.7485], ["Y", 0.431, 0.572, 0.9365], ["O", 0.1176, 0.8316, 0.898], ["Be", 0.002, 0.4706, 0.7842], ["O", 0.5056, 0.9432, 0.8445], ["O", 0.9679, 0.664, 0.7203], ["O", 0.825, 0.6801, 0.9633], ["O", 0.5093, 0.6357, 0.8602], ["Y", 0.0811, 0.3099, 0.7403], ["O", 0.4899, 0.4415, 0.6525], ["O", 0.1494, 0.82, 0.9608], ["O", 0.9996, 0.008, 0.6553], ["Be", 0.7428, 0.26, 0.9465], ["Y", 0.0988, 0.6136, 0.8486], ["O", 0.8458, 0.3312, 0.7752], ["O", 0.4043, 0.3462, 0.8679], ["Y", 0.8067, 0.0039, 0.6794], ["O", 0.5046, 0.7567, 0.9085], ["O", 0.2547, 0.8367, 0.7692], ["O", 0.3779, 0.6986, 0.6457], ["O", 0.6219, 0.4894, 0.7166], ["Be", 0.8132, 0.7964, 0.9471], ["Y", 0.4168, 0.3231, 0.7411], ["Be", 0.6785, 0.6635, 0.8009], ["O", 0.014, 0.3895, 0.91], ["O", 0.0744, 0.0079, 0.812], ["O", 0.5002, 0.0259, 0.9557], ["O", 0.0414, 0.443, 0.8177], ["Be", 0.4161, 0.6053, 0.7347], ["Y", 0.9889, 0.7988, 0.683], ["O", 0.898, 0.1796, 0.7124], ["O", 0.182, 0.3488, 0.653], ["O", 0.8758, 0.814, 0.9162], ["O", 0.8871, 0.4583, 0.8649], ["Y", 0.1512, 0.6647, 0.7371], ["Be", 0.6208, 0.3523, 0.7041], ["Be", 0.5033, 0.2986, 0.6615], ["Be", 0.4846, 0.0843, 0.8439], ["Be", 0.5096, 0.8356, 0.652], ["O", 0.8094, 0.8244, 0.7037], ["O", 0.2998, 0.6975, 0.8695], ["Be", 0.9451, 0.7259, 0.8993], ["O", 0.0629, 0.2323, 0.7926], ["O", 0.7326, 0.9886, 0.7743], ["O", 0.3291, 0.488, 0.8951], ["O", 0.0104, 0.0292, 0.9617], ["O", 0.1748, 0.8482, 0.6537], ["Be", 0.4857, 0.505, 0.8808], ["O", 0.5068, 0.9732, 0.6507], ["O", 0.647, 0.8263, 0.6512], ["O", 0.6987, 0.7831, 0.823], ["O", 0.9225, 0.5826, 0.9141], ["O", 0.147, 0.3181, 0.8509], ["Be", 0.5443, 0.1934, 0.7796], ["Be", 0.0262, 0.3727, 0.9438], ["Be", 0.075, 0.1721, 0.9443], ["O", 0.084, 0.4644, 0.7095], ["O", 0.3288, 0.7907, 0.7051], ["O", 0.5157, 0.5491, 0.8054], ["Be", 0.63, 0.034, 0.8662], ["O", 0.8082, 0.173, 0.9572], ["Y", 0.9627, 0.1776, 0.8824], ["O", 0.818, 0.6673, 0.6531], ["Y", 0.7922, 0.5113, 0.7513], ["O", 0.4665, 0.2404, 0.6972], ["O", 0.8369, 0.1777, 0.6516], ["Y", 0.1141, 0.9462, 0.8551], ["O", 0.3318, 0.1403, 0.959], ["O", 0.6037, 0.5591, 0.9036], ["O", 0.7502, 0.3131, 0.9144], ["O", 0.4003, 0.7043, 0.8164], ["O", 0.1718, 0.9896, 0.703], ["O", 0.7384, 0.332, 0.7166], ["O", 0.3061, 0.2625, 0.7881], ["Y", 0.2821, 0.4695, 0.795], ["Y", 0.727, 0.1475, 0.7426], ["Y", 0.2329, 0.5491, 0.6742], ["O", 0.4805, 0.2004, 0.9094], ["Y", 0.7103, 0.8248, 0.745], ["O", 0.9282, 0.9804, 0.861], ["Be", 0.2688, 0.3685, 0.8719], ["O", 0.0904, 0.0269, 0.7589], ["O", 0.541, 0.164, 0.8128], ["O", 0.3646, 0.1595, 0.6486], ["Be", 0.4038, 0.6537, 0.883], ["Y", 0.6298, 0.6269, 0.6785], ["O", 0.1034, 0.1489, 0.9124], ["O", 0.6274, 0.1754, 0.8651], ["Y", 0.7055, 0.4973, 0.9353], ["O", 0.5792, 0.3437, 0.7726], ["Be", 0.4728, 0.1596, 0.946], ["Be", 0.1439, 0.1368, 0.7879], ["Y", 0.7824, 0.3124, 0.8248], ["Y", 0.1401, 0.9787, 0.9333], ["O", 0.1398, 0.4998, 0.7668], ["Be", 0.899, 0.4338, 0.9003], ["O", 0.3548, 0.0997, 0.8562], ["O", 0.4737, 0.7452, 0.7515], ["Y", 0.6235, 0.9478, 0.9329], ["O", 0.7203, 0.0145, 0.8891], ["O", 0.1995, 0.2213, 0.7189], ["Y", 0.3578, 0.9837, 0.6816], ["Y", 0.4804, 0.336, 0.8198], ["Y", 0.1395, 0.6652, 0.9321], ["Y", 0.8724, 0.0067, 0.8135], ["O", 0.6917, 0.8263, 0.9589]]}, "structure_after_r2scan": {"lattice_angstrom": [[9.567, 5.524, 0.0], [-9.567, 5.524, 0.0], [0.0, 0.0, 45.869]], "sites_fractional": [["Ga", 0.0066, 0.5037, 0.6121], ["Ga", 0.1693, 0.8335, 0.6136], ["Ga", 0.9999, 0.9987, 0.6139], ["Ga", 0.1681, 0.3366, 0.6122], ["Ga", 0.3399, 0.6704, 0.6068], ["Ga", 0.3393, 0.1632, 0.6086], ["Ga", 0.4967, 0.489, 0.6125], ["Ga", 0.6689, 0.8308, 0.6099], ["Ga", 0.504, 0.0019, 0.6106], ["Ga", 0.6707, 0.3344, 0.6139], ["Ga", 0.8326, 0.6646, 0.6133], ["Ga", 0.8353, 0.1694, 0.6118], ["N", 0.1699, 0.6697, 0.5972], ["N", 0.3346, 0.995, 0.5968], ["N", 0.1684, 0.1663, 0.5993], ["N", 0.336, 0.4979, 0.5972], ["N", 0.5081, 0.8385, 0.5953], ["N", 0.5052, 0.3313, 0.5967], ["N", 0.6638, 0.6607, 0.5984], ["N", 0.8363, 0.0007, 0.5985], ["N", 0.6693, 0.1695, 0.5979], ["N", 0.8368, 0.5005, 0.599], ["N", 0.0005, 0.8332, 0.5991], ["N", 0.0027, 0.3346, 0.5976], ["Ga", 0.1659, 0.6674, 0.5549], ["Ga", 0.3331, 0.9982, 0.5548], ["Ga", 0.1661, 0.1665, 0.5557], ["Ga", 0.3339, 0.4987, 0.5548], ["Ga", 0.5017, 0.835, 0.5538], ["Ga", 0.5018, 0.3338, 0.5548], ["Ga", 0.6661, 0.6652, 0.5555], ["Ga", 0.8342, 0.0006, 0.5555], ["Ga", 0.667, 0.1677, 0.5554], ["Ga", 0.8334, 0.4998, 0.556], ["Ga", 0.0001, 0.8333, 0.5562], ["Ga", 0.0005, 0.3338, 0.5553], ["N", 0.0, 0.5, 0.5411], ["N", 0.1667, 0.8333, 0.5411], ["N", 0.0, 0.0, 0.5411], ["N", 0.1667, 0.3333, 0.5411], ["N", 0.3333, 0.6667, 0.5411], ["N", 0.3333, 0.1667, 0.5411], ["N", 0.5, 0.5, 0.5411], ["N", 0.6667, 0.8333, 0.5411], ["N", 0.5, 0.0, 0.5411], ["N", 0.6667, 0.3333, 0.5411], ["N", 0.8333, 0.6667, 0.5411], ["N", 0.8333, 0.1667, 0.5411], ["Ga", 0.0, 0.5, 0.4984], ["Ga", 0.1667, 0.8333, 0.4984], ["Ga", 0.0, 0.0, 0.4984], ["Ga", 0.1667, 0.3333, 0.4984], ["Ga", 0.3333, 0.6667, 0.4984], ["Ga", 0.3333, 0.1667, 0.4984], ["Ga", 0.5, 0.5, 0.4984], ["Ga", 0.6667, 0.8333, 0.4984], ["Ga", 0.5, 0.0, 0.4984], ["Ga", 0.6667, 0.3333, 0.4984], ["Ga", 0.8333, 0.6667, 0.4984], ["Ga", 0.8333, 0.1667, 0.4984], ["N", 0.1667, 0.6667, 0.4845], ["N", 0.3333, 1.0, 0.4845], ["N", 0.1667, 0.1667, 0.4845], ["N", 0.3333, 0.5, 0.4845], ["N", 0.5, 0.8333, 0.4845], ["N", 0.5, 0.3333, 0.4845], ["N", 0.6667, 0.6667, 0.4845], ["N", 0.8333, 1.0, 0.4845], ["N", 0.6667, 0.1667, 0.4845], ["N", 0.8333, 0.5, 0.4845], ["N", 0.0, 0.8333, 0.4845], ["N", 1.0, 0.3333, 0.4845], ["Ga", 0.1667, 0.6667, 0.4418], ["Ga", 0.3333, 1.0, 0.4418], ["Ga", 0.1667, 0.1667, 0.4418], ["Ga", 0.3333, 0.5, 0.4418], ["Ga", 0.5, 0.8333, 0.4418], ["Ga", 0.5, 0.3333, 0.4418], ["Ga", 0.6667, 0.6667, 0.4418], ["Ga", 0.8333, 1.0, 0.4418], ["Ga", 0.6667, 0.1667, 0.4418], ["Ga", 0.8333, 0.5, 0.4418], ["Ga", 0.0, 0.8333, 0.4418], ["Ga", 1.0, 0.3333, 0.4418], ["N", 0.0, 0.5, 0.4279], ["N", 0.1667, 0.8333, 0.4279], ["N", 0.0, 0.0, 0.4279], ["N", 0.1667, 0.3333, 0.4279], ["N", 0.3333, 0.6667, 0.4279], ["N", 0.3333, 0.1667, 0.4279], ["N", 0.5, 0.5, 0.4279], ["N", 0.6667, 0.8333, 0.4279], ["N", 0.5, 0.0, 0.4279], ["N", 0.6667, 0.3333, 0.4279], ["N", 0.8333, 0.6667, 0.4279], ["N", 0.8333, 0.1667, 0.4279], ["Ga", 0.0, 0.5, 0.3852], ["Ga", 0.1667, 0.8333, 0.3852], ["Ga", 0.0, 0.0, 0.3852], ["Ga", 0.1667, 0.3333, 0.3852], ["Ga", 0.3333, 0.6667, 0.3852], ["Ga", 0.3333, 0.1667, 0.3852], ["Ga", 0.5, 0.5, 0.3852], ["Ga", 0.6667, 0.8333, 0.3852], ["Ga", 0.5, 0.0, 0.3852], ["Ga", 0.6667, 0.3333, 0.3852], ["Ga", 0.8333, 0.6667, 0.3852], ["Ga", 0.8333, 0.1667, 0.3852], ["N", 0.1667, 0.6667, 0.3713], ["N", 0.3333, 1.0, 0.3713], ["N", 0.1667, 0.1667, 0.3713], ["N", 0.3333, 0.5, 0.3713], ["N", 0.5, 0.8333, 0.3713], ["N", 0.5, 0.3333, 0.3713], ["N", 0.6667, 0.6667, 0.3713], ["N", 0.8333, 1.0, 0.3713], ["N", 0.6667, 0.1667, 0.3713], ["N", 0.8333, 0.5, 0.3713], ["N", 0.0, 0.8333, 0.3713], ["N", 1.0, 0.3333, 0.3713], ["H", 0.3333, 1.0, 0.349], ["H", 0.1667, 0.1667, 0.349], ["H", 0.3333, 0.5, 0.349], ["H", 0.5, 0.8333, 0.349], ["H", 0.6667, 0.6667, 0.349], ["H", 0.6667, 0.1667, 0.349], ["H", 0.8333, 0.5, 0.349], ["H", 0.0, 0.8333, 0.349], ["H", 1.0, 0.3333, 0.349], ["Ga", 0.9971, 0.4977, 0.0006], ["Ga", 0.1625, 0.8326, 0.0007], ["Ga", 0.0003, 0.0055, 0.0012], ["Ga", 0.16, 0.333, 0.9992], ["Ga", 0.327, 0.667, 0.9987], ["Ga", 0.331, 0.1651, 0.9992], ["Ga", 0.502, 0.4966, 0.0017], ["Ga", 0.6685, 0.8309, 0.0], ["Ga", 0.4951, 0.0031, 0.9972], ["Ga", 0.66, 0.3285, 0.0023], ["Ga", 0.8317, 0.6693, 0.0024], ["Ga", 0.8279, 0.166, 0.9984], ["N", 0.1628, 0.6657, 0.0143], ["N", 0.331, 0.9983, 0.0138], ["N", 0.1689, 0.1719, 0.0139], ["N", 0.3307, 0.4997, 0.0124], ["N", 0.4992, 0.8353, 0.0112], ["N", 0.4952, 0.3282, 0.0153], ["N", 0.6635, 0.6666, 0.0157], ["N", 0.8309, 0.0019, 0.0136], ["N", 0.6624, 0.1625, 0.0142], ["N", 0.8297, 0.4985, 0.0138], ["N", 0.9991, 0.8377, 0.0148], ["N", 0.9942, 0.3295, 0.0142], ["Ga", 0.1664, 0.6667, 0.0566], ["Ga", 0.3338, 0.0001, 0.0562], ["Ga", 0.1679, 0.168, 0.0564], ["Ga", 0.3326, 0.4999, 0.0558], ["Ga", 0.5, 0.8343, 0.0553], ["Ga", 0.4989, 0.3322, 0.0572], ["Ga", 0.6662, 0.667, 0.0574], ["Ga", 0.833, 0.0008, 0.0563], ["Ga", 0.6661, 0.1652, 0.0564], ["Ga", 0.8331, 0.4997, 0.0567], ["Ga", 0.0005, 0.8344, 0.057], ["Ga", 0.999, 0.3322, 0.0565], ["N", 0.0, 0.5, 0.0706], ["N", 0.1667, 0.8333, 0.0706], ["N", 0.0, 0.0, 0.0706], ["N", 0.1667, 0.3333, 0.0706], ["N", 0.3333, 0.6667, 0.0706], ["N", 0.3333, 0.1667, 0.0706], ["N", 0.5, 0.5, 0.0706], ["N", 0.6667, 0.8333, 0.0706], ["N", 0.5, 0.0, 0.0706], ["N", 0.6667, 0.3333, 0.0706], ["N", 0.8333, 0.6667, 0.0706], ["N", 0.8333, 0.1667, 0.0706], ["Ga", 0.0, 0.5, 0.1132], ["Ga", 0.1667, 0.8333, 0.1132], ["Ga", 0.0, 0.0, 0.1132], ["Ga", 0.1667, 0.3333, 0.1132], ["Ga", 0.3333, 0.6667, 0.1132], ["Ga", 0.3333, 0.1667, 0.1132], ["Ga", 0.5, 0.5, 0.1132], ["Ga", 0.6667, 0.8333, 0.1132], ["Ga", 0.5, 0.0, 0.1132], ["Ga", 0.6667, 0.3333, 0.1132], ["Ga", 0.8333, 0.6667, 0.1132], ["Ga", 0.8333, 0.1667, 0.1132], ["N", 0.1667, 0.6667, 0.1272], ["N", 0.3333, 1.0, 0.1272], ["N", 0.1667, 0.1667, 0.1272], ["N", 0.3333, 0.5, 0.1272], ["N", 0.5, 0.8333, 0.1272], ["N", 0.5, 0.3333, 0.1272], ["N", 0.6667, 0.6667, 0.1272], ["N", 0.8333, 1.0, 0.1272], ["N", 0.6667, 0.1667, 0.1272], ["N", 0.8333, 0.5, 0.1272], ["N", 0.0, 0.8333, 0.1272], ["N", 1.0, 0.3333, 0.1272], ["Ga", 0.1667, 0.6667, 0.1699], ["Ga", 0.3333, 1.0, 0.1699], ["Ga", 0.1667, 0.1667, 0.1699], ["Ga", 0.3333, 0.5, 0.1699], ["Ga", 0.5, 0.8333, 0.1699], ["Ga", 0.5, 0.3333, 0.1699], ["Ga", 0.6667, 0.6667, 0.1699], ["Ga", 0.8333, 1.0, 0.1699], ["Ga", 0.6667, 0.1667, 0.1699], ["Ga", 0.8333, 0.5, 0.1699], ["Ga", 0.0, 0.8333, 0.1699], ["Ga", 1.0, 0.3333, 0.1699], ["N", 0.0, 0.5, 0.1838], ["N", 0.1667, 0.8333, 0.1838], ["N", 0.0, 0.0, 0.1838], ["N", 0.1667, 0.3333, 0.1838], ["N", 0.3333, 0.6667, 0.1838], ["N", 0.3333, 0.1667, 0.1838], ["N", 0.5, 0.5, 0.1838], ["N", 0.6667, 0.8333, 0.1838], ["N", 0.5, 0.0, 0.1838], ["N", 0.6667, 0.3333, 0.1838], ["N", 0.8333, 0.6667, 0.1838], ["N", 0.8333, 0.1667, 0.1838], ["Ga", 0.0, 0.5, 0.2265], ["Ga", 0.1667, 0.8333, 0.2265], ["Ga", 0.0, 0.0, 0.2265], ["Ga", 0.1667, 0.3333, 0.2265], ["Ga", 0.3333, 0.6667, 0.2265], ["Ga", 0.3333, 0.1667, 0.2265], ["Ga", 0.5, 0.5, 0.2265], ["Ga", 0.6667, 0.8333, 0.2265], ["Ga", 0.5, 0.0, 0.2265], ["Ga", 0.6667, 0.3333, 0.2265], ["Ga", 0.8333, 0.6667, 0.2265], ["Ga", 0.8333, 0.1667, 0.2265], ["N", 0.1667, 0.6667, 0.2404], ["N", 0.3333, 1.0, 0.2404], ["N", 0.1667, 0.1667, 0.2404], ["N", 0.3333, 0.5, 0.2404], ["N", 0.5, 0.8333, 0.2404], ["N", 0.5, 0.3333, 0.2404], ["N", 0.6667, 0.6667, 0.2404], ["N", 0.8333, 1.0, 0.2404], ["N", 0.6667, 0.1667, 0.2404], ["N", 0.8333, 0.5, 0.2404], ["N", 0.0, 0.8333, 0.2404], ["N", 1.0, 0.3333, 0.2404], ["H", 0.3333, 1.0, 0.2627], ["H", 0.1667, 0.1667, 0.2627], ["H", 0.3333, 0.5, 0.2627], ["H", 0.5, 0.8333, 0.2627], ["H", 0.6667, 0.6667, 0.2627], ["H", 0.6667, 0.1667, 0.2627], ["H", 0.8333, 0.5, 0.2627], ["H", 0.0, 0.8333, 0.2627], ["H", 1.0, 0.3333, 0.2627], ["O", 0.8763, 0.1867, 0.8367], ["O", 0.4582, 0.6485, 0.7033], ["O", 0.5175, 0.084, 0.7591], ["O", 0.9798, 0.6056, 0.7785], ["Be", 0.8111, 0.5501, 0.8562], ["O", 0.6214, 0.9403, 0.7124], ["Y", 0.8746, 0.3524, 0.68], ["O", 0.6407, 0.3008, 0.9618], ["O", 0.1254, 0.3228, 0.9581], ["Y", 0.2021, 0.1827, 0.6721], ["Be", 0.4055, 0.2164, 0.881], ["Y", 0.0676, 0.8348, 0.785], ["O", 0.7694, 0.7014, 0.7739], ["O", 0.66, 0.3306, 0.6547], ["Be", 0.1433, 0.0663, 0.7283], ["Y", 0.4517, 0.8893, 0.7841], ["Be", 0.0335, 0.297, 0.8242], ["Y", 0.7349, 0.7895, 0.877], ["Be", 0.6217, 0.2338, 0.8959], ["O", 0.0319, 0.5136, 0.6518], ["O", 0.0007, 0.4835, 0.9609], ["O", 0.1316, 0.7993, 0.8286], ["Be", 0.4004, 0.7895, 0.8453], ["O", 0.7027, 0.4688, 0.8328], ["O", 0.3117, 0.6597, 0.9584], ["Be", 0.4695, 0.804, 0.7145], ["O", 0.8787, 0.7026, 0.8664], ["Be", 0.5248, 0.6758, 0.8271], ["O", 0.5261, 0.4887, 0.9626], ["O", 0.3367, 0.4651, 0.7487], ["Y", 0.4261, 0.5706, 0.9368], ["O", 0.1171, 0.8354, 0.8985], ["Be", 0.9994, 0.4725, 0.7843], ["O", 0.505, 0.9477, 0.8445], ["O", 0.9631, 0.6621, 0.7195], ["O", 0.8251, 0.6824, 0.9632], ["O", 0.5078, 0.6397, 0.8604], ["Y", 0.0778, 0.3106, 0.7406], ["O", 0.4905, 0.4435, 0.6525], ["O", 0.15, 0.8253, 0.9607], ["O", 0.9986, 0.0103, 0.6553], ["Be", 0.747, 0.2645, 0.9465], ["Y", 0.1009, 0.6153, 0.8488], ["O", 0.8428, 0.3332, 0.7754], ["O", 0.403, 0.35, 0.8679], ["Y", 0.8043, 0.0058, 0.6798], ["O", 0.5045, 0.7575, 0.9091], ["O", 0.2519, 0.838, 0.7689], ["O", 0.3779, 0.6965, 0.6457], ["O", 0.6178, 0.4911, 0.717], ["Be", 0.8123, 0.7981, 0.9471], ["Y", 0.413, 0.3227, 0.7418], ["Be", 0.6764, 0.6672, 0.8012], ["O", 0.0167, 0.3963, 0.9097], ["O", 0.0738, 0.0104, 0.8122], ["O", 0.4999, 0.0288, 0.9557], ["O", 0.0392, 0.4458, 0.8176], ["Be", 0.413, 0.6062, 0.7351], ["Y", 0.9868, 0.802, 0.6831], ["O", 0.8935, 0.1815, 0.7125], ["O", 0.1822, 0.3514, 0.6528], ["O", 0.8741, 0.8178, 0.9162], ["O", 0.8873, 0.4629, 0.8649], ["Y", 0.1463, 0.665, 0.7372], ["Be", 0.6172, 0.3551, 0.7049], ["Be", 0.5026, 0.3, 0.6615], ["Be", 0.4839, 0.089, 0.8444], ["Be", 0.5078, 0.835, 0.6522], ["O", 0.8066, 0.8262, 0.7038], ["O", 0.3006, 0.7036, 0.8703], ["Be", 0.9442, 0.7307, 0.8993], ["O", 0.0617, 0.235, 0.7928], ["O", 0.731, 0.9903, 0.7741], ["O", 0.3279, 0.4913, 0.895], ["O", 0.0156, 0.0359, 0.9615], ["O", 0.1725, 0.8497, 0.6536], ["Be", 0.4838, 0.5085, 0.8809], ["O", 0.5032, 0.9717, 0.6507], ["O", 0.6465, 0.8283, 0.6512], ["O", 0.6954, 0.7867, 0.8231], ["O", 0.9214, 0.5865, 0.9138], ["O", 0.1465, 0.3233, 0.8506], ["Be", 0.5443, 0.1974, 0.7803], ["Be", 0.0315, 0.3804, 0.9434], ["Be", 0.0796, 0.1784, 0.9441], ["O", 0.0815, 0.4647, 0.7096], ["O", 0.3242, 0.7892, 0.7047], ["O", 0.5131, 0.553, 0.8055], ["Be", 0.6295, 0.038, 0.8664], ["O", 0.8077, 0.1735, 0.9572], ["Y", 0.9599, 0.1794, 0.8823], ["O", 0.8167, 0.6707, 0.653], ["Y", 0.789, 0.5138, 0.7517], ["O", 0.4643, 0.2435, 0.6972], ["O", 0.8358, 0.179, 0.6516], ["Y", 0.1119, 0.9473, 0.8554], ["O", 0.3349, 0.1463, 0.9592], ["O", 0.6029, 0.5603, 0.9033], ["O", 0.7524, 0.3156, 0.9143], ["O", 0.3959, 0.7065, 0.8169], ["O", 0.1708, 0.9921, 0.7031], ["O", 0.7345, 0.3335, 0.7168], ["O", 0.3056, 0.2663, 0.7888], ["Y", 0.2786, 0.4713, 0.7954], ["Y", 0.7232, 0.1495, 0.7429], ["Y", 0.229, 0.5504, 0.6743], ["O", 0.4821, 0.2072, 0.9096], ["Y", 0.7046, 0.8247, 0.745], ["O", 0.9273, 0.9842, 0.8609], ["Be", 0.2667, 0.3705, 0.872], ["O", 0.0939, 0.0322, 0.7591], ["O", 0.5408, 0.1692, 0.8134], ["O", 0.3633, 0.1607, 0.6486], ["Be", 0.4032, 0.6573, 0.8836], ["Y", 0.6286, 0.6292, 0.6787], ["O", 0.1072, 0.1558, 0.912], ["O", 0.6267, 0.1791, 0.8655], ["Y", 0.704, 0.4995, 0.9352], ["O", 0.5778, 0.3467, 0.7729], ["Be", 0.4755, 0.1644, 0.9462], ["Be", 0.144, 0.14, 0.7884], ["Y", 0.7818, 0.3169, 0.8252], ["Y", 0.1454, 0.986, 0.9332], ["O", 0.1367, 0.5009, 0.7668], ["Be", 0.8994, 0.4382, 0.9002], ["O", 0.3541, 0.1031, 0.8568], ["O", 0.4674, 0.7462, 0.7516], ["Y", 0.6231, 0.9495, 0.9332], ["O", 0.719, 0.0159, 0.8892], ["O", 0.1965, 0.2233, 0.7187], ["Y", 0.3547, 0.9836, 0.6816], ["Y", 0.4812, 0.3412, 0.8201], ["Y", 0.1377, 0.67, 0.932], ["Y", 0.8714, 0.0091, 0.8135], ["O", 0.6937, 0.8305, 0.9591]]}, "definitions": "The barrier for holes is the channel's valence edge less the insulator's, and that for electrons is the insulator's conduction edge less the channel's. By our own rule, the glass's valence edge passes over one filled level for every 20 anions, which in oxides usually puts it 0.2 to 0.7 eV under the highest, and with nitrogen can put it further. Its conduction edge passes over up to as many empty levels that are spread over fewer than ten atoms.", "run_times": ["r²SCAN and HSE06 on the channel's crystal (4 atoms): 11 s on 16 vCPUs (Intel Xeon).", "melt, quench and vibrations of the glass with PET-MAD, 6 runs (117 atoms): 1,626 to 2,444 s each on 4 vCPUs (AMD EPYC).", "r²SCAN relaxation of the glass in the DFT code, 6 runs (117 atoms): 111 to 686 s each on 16 vCPUs (AMD EPYC, Intel Xeon).", "levels of the glass in the DFT code, once with HSE06 and twice with dielectric-dependent PBE0, 6 runs (117 atoms): 167 to 436 s each on 16 vCPUs (AMD EPYC, Intel Xeon).", "melt and quench of the insulator on the channel with PET-MAD, 10 runs (303 atoms): 709 to 1,813 s each on 16 vCPUs (AMD EPYC, Intel Xeon).", "r²SCAN relaxation of the stack in the DFT code, 10 runs (393 atoms): 286 to 1,005 s each on 16 vCPUs (AMD EPYC, Intel Xeon)."]}